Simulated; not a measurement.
{"material": "MoSi₂ on In₂AsP(001)", "family": "semiconductors under one contact", "design": {"semiconductor": "In2AsP", "face": "(001)", "contact": "MoSi2"}, "name": "MoSi₂ on In₂AsP(001)", "semiconductor": "In2AsP", "semiconductor_face": "(001)", "contact": "MoSi2", "contact_structure": "MoSi₂ type", "contact_space_group": "I4/mmm", "spin": "none, so any magnetic order is left out", "terminating_element": null, "segregated_element": null, "method": "Periodic cells of alternating semiconductor and contact, each with two interfaces and its own orientation of the contact, which takes the strain. The learned potential PET-MAD chose each cell's endings and arrangement. Our DFT code then relaxed all but the semiconductor's middle in r²SCAN (PAW, 480 eV). A barrier joins r²SCAN's Fermi level to the bulk's HSE06 band edges through the electrostatic potential in that middle, with spin–orbit coupling in the valence edge. It and the interface energy are means of the cell's two interfaces. The interface energy is against the bulk semiconductor and the strained contact, whose strain energy is the learned potential's, at the chemical potentials given, which are in the middle of any range that is left free, and against the pure element for any added atoms. That with no reservoir has each cell at the potentials that favour it least, of those that the two crystals allow with the difference between the two mixed elements held as given. A relaxation has settled once its forces are under 0.12 eV/Å and the next step promises under 0.03 eV, or once they are under 0.35 eV/Å and two steps have gained under 0.03 eV.", "check_against_measurements": {"summary": "The calculated electron barriers were compared with 84 published values, for cleanly laid metals and a few silicides on 16 semiconductors, and their difference between two semiconductors under one contact was 0.42 eV off (root mean square), or 0.38 eV without two partly finished cases. Diamond, SiC, GaN and ZnO were then set aside, as their barriers had been 0.6 to 1.2 eV off in separate checks of changing the contact, and on the other eleven it was 0.30 eV off, against 0.58 eV for predicting none, with barriers that were 0.16 eV too low on average, and nearly 0.4 eV on ZnS, ZnTe and CdTe. The difference between two contacts on one III–V crystal was worse than predicting none, and so was that between two nitrides or other such compounds on Si or Ge. On Ge, counting a later comparison, six of the seven contacts that were calculated under 0.35 eV measure 0.49 to 0.60. The ordered alloys, InAs, GaSb, AlSb, AlP, BP, BAs, BeTe, CdSe, the polar faces of CdS, compound contacts on any of these but Si and Ge, hole barriers, interface energies and the effect of changing the face are unchecked.", "properties": {"electron barrier": {"bar": "missed, with an error in a change of 0.42 eV, against a bar of 0.40 and 1.50 for predicting no change, once two partly finished cases are counted", "least_change_taken_as_resolved": "0.45 eV"}}, "failed": {"a barrier's change between two contacts on one III–V crystal": "an error in a change of 0.22 eV, against a bar of 0.40 and 0.17 for predicting no change", "a barrier's change between two nitrides or other such compounds on Si or Ge": "an error in a change of 0.36 eV, against a bar of 0.40 and 0.26 for predicting no change"}}, "notes": ["arsenic's chemical potential is against its layers as r²SCAN relaxed them, which lie much further apart than in grey arsenic", "every interface is clean and at 0 K; the search lets the outer 3 to 4 Å of each crystal mix, which for a reactive metal can take up most or all of the contact, as that may be only 11 Å thick", "the search is short and can miss the lowest arrangement, and the barriers have no image lowering or band bending", "the k-mesh is shifted to leave out the zone's centre, so states at a band's very edge aren't sampled; a negative barrier means that the Fermi level lies in the band, and its size is rough", "VASP supplied the band edges' small steps from the k-mesh to the true extrema, and the spin–orbit shift", "the two mixed elements' chemical potentials differ as the energies of formation of InAs and InP do, or as nearly as the contact allows", "In₂AsP is an ordered crystal, which stands for the alloy with equal parts"], "caution": "Some of these results are doubtful; see the notes after them.", "electron_barrier_eV": -0.03, "hole_barrier_eV": 0.79, "hse06_band_gap_eV": 0.75, "interface_energy_J_per_m2": 1.56, "interface_energy_with_no_reservoir_J_per_m2": 2.16, "values_are": "means over the cells", "cells_without_a_result": 0, "barrier_standard_error_eV": 0.1, "barrier_standard_error_is": "from the 0.14 eV by which such a contact's cells usually scatter", "chemical_potentials_against_the_elements_eV": {"In": -0.37, "As": -0.39, "P": -0.37, "Mo": -0.71, "Si": -0.35}, "cells": [{"contact_face": "(101)", "contact_strains_percent": [0.5, -0.5], "area_angstrom2": 108.3, "formula": "As30In54Mo40P33Si64", "electron_barrier_eV": -0.07, "hole_barrier_eV": 0.82, "interface_energy_J_per_m2": 1.34, "rough_electron_barriers_at_the_semiconductors_upper_and_lower_faces_from_the_field_in_its_middle_eV": [-0.2, 0.07], "k_mesh": [4, 2, 1], "largest_force_eV_per_angstrom": 0.085, "relaxation_settled": true, "thickest_mixed_layer_angstrom": 0.0, "contact_atoms": 104, "contact_atoms_over_3.6_angstrom_from_the_semiconductors": 58, "structure_from_the_learned_potential": {"lattice_angstrom": [[8.495, 0.0, 0.0], [0.0, 12.744, 0.0], [-0.926, 3.132, 41.374]], "species": ["Mo", "Mo", "Mo", "Mo", "Mo", "Mo", "Mo", "Mo", "Si", "Si", "Si", "Si", "Si", "Si", "Si", "Si", "Si", "Si", "Si", "Si", "Si", "Si", "Si", "Si", "Mo", "Mo", "Mo", "Mo", "Mo", "Mo", "Mo", "Mo", "P", "P", "P", "P", "P", "P", "P", "In", "In", "In", "In", "In", "In", "As", "As", "As", "As", "As", "As", "In", "In", "In", "In", "In", "In", "P", "P", "P", "P", "P", "P", "In", "In", "In", "In", "In", "In", "As", "As", "As", "As", "As", "As", "In", "In", "In", "In", "In", "In", "P", "P", "P", "P", "P", "P", "In", "In", "In", "In", "In", "In", "As", "As", "As", "As", "As", "As", "In", "In", "In", "In", "In", "In", "P", "P", "P", "P", "P", "P", "In", "In", "In", "In", "In", "In", "As", "As", "As", "As", "As", "As", "In", "In", "In", "In", "In", "In", "P", "P", "P", "P", "P", "P", "In", "In", "In", "In", "In", "In", "As", "As", "As", "As", "As", "As", "P", "P", "Mo", "Mo", "Mo", "Mo", "Mo", "Mo", "Mo", "Mo", "Si", "Si", "Si", "Si", "Si", "Si", "Si", "Si", "Si", "Si", "Si", "Si", "Si", "Si", "Si", "Si", "Mo", "Mo", "Mo", "Mo", "Mo", "Mo", "Mo", "Mo", "Si", "Si", "Si", "Si", "Si", "Si", "Si", "Si", "Si", "Si", "Si", "Si", "Si", "Si", "Si", "Si", "Mo", "Mo", "Mo", "Mo", "Mo", "Mo", "Mo", "Mo", "Si", "Si", "Si", "Si", "Si", "Si", "Si", "Si", "Si", "Si", "Si", "Si", "Si", "Si", "Si", "Si"], "cartesian_positions_angstrom": [[1.882, 7.618, -17.791], [1.888, 4.425, -17.786], [1.883, 1.243, -17.765], [1.872, 10.804, -17.751], [6.128, 9.21, -17.75], [6.134, 6.027, -17.751], [6.127, 12.393, -17.741], [6.132, 2.829, -17.736], [0.054, 6.014, -16.777], [0.059, 2.843, -16.76], [4.33, 7.618, -16.762], [4.342, 4.426, -16.75], [4.3, 10.804, -16.743], [4.324, 1.24, -16.732], [0.085, 9.173, -16.669], [0.088, 12.43, -16.646], [6.799, 10.798, -15.935], [2.46, 6.025, -15.873], [2.463, 2.847, -15.814], [2.444, 9.236, -15.762], [2.443, 12.364, -15.734], [6.73, 4.44, -15.719], [6.716, 1.202, -15.698], [6.73, 7.654, -15.699], [0.714, 7.517, -14.872], [4.823, 6.026, -14.853], [0.706, 1.339, -14.837], [0.617, 4.439, -14.832], [4.773, 9.223, -14.831], [4.772, 12.366, -14.809], [4.835, 2.86, -14.788], [0.667, 10.786, -14.767], [3.064, 4.508, -14.058], [3.111, 7.553, -14.009], [3.126, 1.285, -13.932], [7.443, 2.719, -13.869], [7.473, 6.139, -13.822], [3.117, 10.772, -13.78], [6.571, 10.771, -13.774], [8.451, 12.665, -12.423], [8.49, 8.75, -12.402], [0.006, 4.318, -11.99], [4.382, 3.691, -11.984], [4.14, 8.791, -11.924], [4.064, 12.606, -11.887], [6.391, 0.033, -10.631], [6.432, 8.57, -10.628], [2.183, 4.166, -10.487], [1.965, 8.527, -10.49], [1.892, 12.689, -10.459], [6.399, 4.286, -10.414], [6.387, 10.666, -8.995], [6.388, 2.088, -8.947], [6.369, 6.49, -8.958], [2.116, 10.599, -8.904], [2.111, 2.068, -8.92], [2.138, 6.365, -8.975], [8.495, 10.62, -7.501], [8.495, 2.124, -7.501], [8.495, 6.372, -7.501], [4.247, 10.62, -7.501], [4.247, 2.124, -7.501], [4.247, 6.372, -7.501], [0.0, 0.0, -6.048], [0.0, 4.248, -6.048], [0.0, 8.496, -6.048], [4.247, 0.0, -6.048], [4.247, 4.248, -6.048], [4.247, 8.496, -6.048], [6.371, 12.744, -4.501], [6.371, 4.248, -4.501], [6.371, 8.496, -4.501], [2.124, 12.744, -4.501], [2.124, 4.248, -4.501], [2.124, 8.496, -4.501], [6.371, 10.62, -2.952], [6.371, 2.124, -2.952], [6.371, 6.372, -2.952], [2.124, 10.62, -2.952], [2.124, 2.124, -2.952], [2.124, 6.372, -2.952], [8.495, 10.62, -1.5], [8.495, 2.124, -1.5], [8.495, 6.372, -1.5], [4.247, 10.62, -1.5], [4.247, 2.124, -1.5], [4.247, 6.372, -1.5], [0.0, 0.0, -0.047], [0.0, 4.248, -0.047], [0.0, 8.496, -0.047], [4.247, 0.0, -0.047], [4.247, 4.248, -0.047], [4.247, 8.496, -0.047], [6.371, 12.744, 1.5], [6.371, 4.248, 1.5], [6.371, 8.496, 1.5], [2.124, 12.744, 1.5], [2.124, 4.248, 1.5], [2.124, 8.496, 1.5], [6.371, 10.62, 3.048], [6.371, 2.124, 3.048], [6.371, 6.372, 3.048], [2.124, 10.62, 3.048], [2.124, 2.124, 3.048], [2.124, 6.372, 3.048], [8.495, 10.62, 4.501], [8.495, 2.124, 4.501], [8.495, 6.372, 4.501], [4.247, 10.62, 4.501], [4.247, 2.124, 4.501], [4.247, 6.372, 4.501], [0.0, 0.0, 5.954], [0.0, 4.248, 5.954], [0.0, 8.496, 5.954], [4.247, 0.0, 5.954], [4.247, 4.248, 5.954], [4.247, 8.496, 5.954], [6.371, 12.744, 7.501], [6.371, 4.248, 7.501], [6.371, 8.496, 7.501], [2.124, 12.744, 7.501], [2.124, 4.248, 7.501], [2.124, 8.496, 7.501], [6.308, 10.622, 9.044], [6.395, 2.132, 9.043], [6.422, 6.363, 9.032], [2.176, 10.63, 9.036], [2.102, 2.121, 9.048], [2.087, 6.368, 9.036], [0.001, 10.649, 10.4], [4.258, 6.288, 10.413], [4.251, 2.139, 10.466], [8.492, 2.115, 10.544], [8.499, 6.36, 10.572], [4.235, 10.608, 10.621], [0.039, 8.597, 11.917], [4.258, 8.331, 11.939], [8.437, 12.675, 11.97], [4.202, 4.237, 11.969], [4.224, 0.085, 12.066], [8.367, 4.228, 12.135], [2.154, 7.535, 13.664], [2.136, 1.202, 13.666], [6.384, 2.77, 13.67], [6.415, 9.192, 13.676], [6.393, 5.954, 13.684], [2.156, 10.757, 13.698], [2.197, 4.372, 13.869], [6.441, 12.334, 13.874], [4.715, 7.579, 14.767], [4.731, 1.15, 14.779], [0.468, 9.146, 14.779], [0.486, 2.818, 14.784], [0.495, 5.933, 14.791], [4.744, 10.779, 14.798], [0.444, 12.35, 14.797], [4.695, 4.367, 14.8], [2.86, 9.167, 15.712], [7.109, 7.552, 15.714], [2.852, 12.339, 15.721], [7.098, 4.378, 15.723], [7.11, 1.21, 15.732], [2.866, 2.767, 15.735], [2.87, 5.979, 15.739], [7.117, 10.745, 15.746], [5.257, 9.16, 16.68], [1.009, 7.562, 16.683], [1.007, 1.193, 16.699], [1.011, 4.379, 16.701], [5.256, 5.975, 16.698], [5.257, 12.338, 16.706], [5.255, 2.785, 16.704], [1.009, 10.747, 16.702], [3.447, 7.567, 17.697], [3.447, 1.186, 17.701], [7.692, 9.15, 17.7], [7.693, 2.786, 17.704], [7.694, 5.966, 17.702], [3.443, 4.374, 17.706], [7.69, 12.345, 17.708], [3.447, 10.749, 17.705], [1.634, 9.154, 18.677], [5.879, 10.745, 18.683], [1.633, 12.341, 18.682], [5.881, 1.192, 18.686], [1.633, 2.781, 18.682], [5.881, 4.377, 18.684], [1.633, 5.972, 18.679], [5.882, 7.562, 18.676], [4.018, 9.156, 19.663], [8.264, 10.752, 19.664], [4.018, 12.342, 19.667], [8.265, 1.195, 19.669], [4.017, 2.784, 19.668], [8.266, 4.376, 19.667], [4.018, 5.972, 19.664], [8.265, 7.561, 19.661], [6.445, 9.152, 20.657], [2.201, 10.749, 20.655], [6.444, 12.344, 20.666], [2.2, 1.192, 20.661], [6.444, 2.782, 20.669], [2.202, 4.374, 20.661], [6.444, 5.966, 20.662], [2.202, 7.559, 20.657], [0.38, 9.159, 21.641], [4.633, 10.744, 21.653], [0.379, 12.349, 21.659], [4.631, 1.191, 21.659], [0.381, 2.782, 21.668], [4.633, 4.38, 21.66], [0.382, 5.958, 21.649], [4.633, 7.559, 21.66], [2.776, 9.156, 22.626], [7.018, 10.759, 22.645], [2.764, 12.349, 22.64], [7.026, 1.194, 22.658], [2.765, 2.784, 22.649], [7.019, 4.367, 22.656], [2.775, 5.963, 22.637], [7.016, 7.56, 22.636]]}, "structure_relaxed_in_r2scan": {"lattice_angstrom": [[8.495, 0.0, 0.0], [0.0, 12.744, 0.0], [-0.803, 3.159, 41.349]], "species": ["Mo", "Mo", "Mo", "Mo", "Mo", "Mo", "Mo", "Mo", "Si", "Si", "Si", "Si", "Si", "Si", "Si", "Si", "Si", "Si", "Si", "Si", "Si", "Si", "Si", "Si", "Mo", "Mo", "Mo", "Mo", "Mo", "Mo", "Mo", "Mo", "P", "P", "P", "P", "P", "P", "P", "In", "In", "In", "In", "In", "In", "As", "As", "As", "As", "As", "As", "In", "In", "In", "In", "In", "In", "P", "P", "P", "P", "P", "P", "In", "In", "In", "In", "In", "In", "As", "As", "As", "As", "As", "As", "In", "In", "In", "In", "In", "In", "P", "P", "P", "P", "P", "P", "In", "In", "In", "In", "In", "In", "As", "As", "As", "As", "As", "As", "In", "In", "In", "In", "In", "In", "P", "P", "P", "P", "P", "P", "In", "In", "In", "In", "In", "In", "As", "As", "As", "As", "As", "As", "In", "In", "In", "In", "In", "In", "P", "P", "P", "P", "P", "P", "In", "In", "In", "In", "In", "In", "As", "As", "As", "As", "As", "As", "P", "P", "Mo", "Mo", "Mo", "Mo", "Mo", "Mo", "Mo", "Mo", "Si", "Si", "Si", "Si", "Si", "Si", "Si", "Si", "Si", "Si", "Si", "Si", "Si", "Si", "Si", "Si", "Mo", "Mo", "Mo", "Mo", "Mo", "Mo", "Mo", "Mo", "Si", "Si", "Si", "Si", "Si", "Si", "Si", "Si", "Si", "Si", "Si", "Si", "Si", "Si", "Si", "Si", "Mo", "Mo", "Mo", "Mo", "Mo", "Mo", "Mo", "Mo", "Si", "Si", "Si", "Si", "Si", "Si", "Si", "Si", "Si", "Si", "Si", "Si", "Si", "Si", "Si", "Si"], "cartesian_positions_angstrom": [[1.828, 7.602, -17.766], [1.83, 4.406, -17.773], [1.831, 1.222, -17.756], [1.821, 10.781, -17.733], [6.079, 9.197, -17.733], [6.082, 6.011, -17.743], [6.08, 12.367, -17.724], [6.08, 2.806, -17.726], [0.007, 5.99, -16.758], [0.011, 2.826, -16.748], [4.277, 7.604, -16.754], [4.296, 4.404, -16.763], [4.238, 10.784, -16.732], [4.276, 1.216, -16.73], [0.04, 9.158, -16.646], [0.041, 12.402, -16.639], [6.788, 10.776, -15.895], [2.442, 5.996, -15.841], [2.443, 2.838, -15.792], [2.416, 9.212, -15.725], [2.413, 12.345, -15.711], [6.717, 4.416, -15.688], [6.694, 1.174, -15.664], [6.706, 7.639, -15.682], [0.701, 7.485, -14.863], [4.838, 5.99, -14.868], [0.704, 1.32, -14.855], [0.604, 4.419, -14.845], [4.761, 9.199, -14.816], [4.757, 12.351, -14.798], [4.828, 2.84, -14.806], [0.676, 10.768, -14.742], [3.086, 4.502, -14.023], [3.118, 7.534, -14.006], [3.105, 1.268, -13.974], [7.448, 2.681, -13.823], [7.413, 6.143, -13.82], [3.094, 10.762, -13.773], [6.482, 10.763, -13.72], [8.524, 12.607, -12.474], [8.51, 8.848, -12.474], [0.116, 4.311, -12.011], [4.443, 3.61, -11.977], [4.151, 8.845, -11.9], [4.165, 12.602, -11.888], [6.48, 0.031, -10.621], [6.46, 8.562, -10.648], [2.263, 4.183, -10.479], [1.944, 8.527, -10.518], [1.946, 12.717, -10.499], [6.469, 4.296, -10.448], [6.387, 10.65, -9.002], [6.392, 2.108, -8.964], [6.365, 6.481, -8.978], [2.111, 10.611, -8.938], [2.108, 2.08, -8.934], [2.135, 6.38, -8.979], [8.495, 10.62, -7.501], [8.495, 2.124, -7.501], [8.495, 6.372, -7.501], [4.247, 10.62, -7.501], [4.247, 2.124, -7.501], [4.247, 6.372, -7.501], [0.0, 0.0, -6.048], [0.0, 4.248, -6.048], [0.0, 8.496, -6.048], [4.247, 0.0, -6.048], [4.247, 4.248, -6.048], [4.247, 8.496, -6.048], [6.371, 12.744, -4.501], [6.371, 4.248, -4.501], [6.371, 8.496, -4.501], [2.124, 12.744, -4.501], [2.124, 4.248, -4.501], [2.124, 8.496, -4.501], [6.371, 10.62, -2.952], [6.371, 2.124, -2.952], [6.371, 6.372, -2.952], [2.124, 10.62, -2.952], [2.124, 2.124, -2.952], [2.124, 6.372, -2.952], [8.495, 10.62, -1.5], [8.495, 2.124, -1.5], [8.495, 6.372, -1.5], [4.247, 10.62, -1.5], [4.247, 2.124, -1.5], [4.247, 6.372, -1.5], [0.0, 0.0, -0.047], [0.0, 4.248, -0.047], [0.0, 8.496, -0.047], [4.247, 0.0, -0.047], [4.247, 4.248, -0.047], [4.247, 8.496, -0.047], [6.371, 12.744, 1.5], [6.371, 4.248, 1.5], [6.371, 8.496, 1.5], [2.124, 12.744, 1.5], [2.124, 4.248, 1.5], [2.124, 8.496, 1.5], [6.371, 10.62, 3.048], [6.371, 2.124, 3.048], [6.371, 6.372, 3.048], [2.124, 10.62, 3.048], [2.124, 2.124, 3.048], [2.124, 6.372, 3.048], [8.495, 10.62, 4.501], [8.495, 2.124, 4.501], [8.495, 6.372, 4.501], [4.247, 10.62, 4.501], [4.247, 2.124, 4.501], [4.247, 6.372, 4.501], [0.0, 0.0, 5.954], [0.0, 4.248, 5.954], [0.0, 8.496, 5.954], [4.247, 0.0, 5.954], [4.247, 4.248, 5.954], [4.247, 8.496, 5.954], [6.371, 12.744, 7.501], [6.371, 4.248, 7.501], [6.371, 8.496, 7.501], [2.124, 12.744, 7.501], [2.124, 4.248, 7.501], [2.124, 8.496, 7.501], [6.298, 10.618, 9.055], [6.364, 2.132, 9.054], [6.39, 6.362, 9.047], [2.15, 10.628, 9.05], [2.083, 2.118, 9.059], [2.064, 6.369, 9.048], [-0.019, 10.646, 10.435], [4.227, 6.311, 10.442], [4.228, 2.131, 10.495], [8.47, 2.114, 10.554], [8.477, 6.373, 10.581], [4.222, 10.604, 10.614], [0.029, 8.596, 11.964], [4.257, 8.354, 11.982], [8.41, 12.686, 12.001], [4.158, 4.245, 11.988], [4.305, 0.058, 12.062], [8.484, 4.231, 12.109], [2.089, 7.505, 13.641], [2.093, 1.242, 13.657], [6.354, 2.754, 13.681], [6.351, 9.229, 13.657], [6.379, 5.992, 13.72], [2.146, 10.753, 13.742], [2.12, 4.391, 13.863], [6.361, 12.321, 13.851], [4.668, 7.594, 14.792], [4.677, 1.151, 14.798], [0.423, 9.149, 14.795], [0.424, 2.832, 14.804], [0.419, 5.939, 14.816], [4.667, 10.785, 14.824], [0.403, 12.36, 14.8], [4.652, 4.376, 14.797], [2.82, 9.158, 15.728], [7.068, 7.569, 15.73], [2.814, 12.354, 15.73], [7.06, 4.379, 15.729], [7.072, 1.206, 15.735], [2.83, 2.774, 15.733], [2.837, 5.991, 15.736], [7.086, 10.75, 15.743], [5.249, 9.16, 16.698], [1.001, 7.572, 16.702], [0.998, 1.196, 16.71], [1.002, 4.381, 16.718], [5.248, 5.976, 16.71], [5.249, 12.351, 16.719], [5.246, 2.791, 16.707], [1.002, 10.755, 16.718], [3.446, 7.571, 17.706], [3.445, 1.197, 17.71], [7.692, 9.159, 17.705], [7.693, 2.788, 17.71], [7.692, 5.975, 17.71], [3.445, 4.38, 17.701], [7.692, 12.353, 17.706], [3.445, 10.756, 17.712], [1.642, 9.161, 18.689], [5.888, 10.754, 18.695], [1.644, 12.348, 18.69], [5.888, 1.2, 18.698], [1.642, 2.788, 18.692], [5.89, 4.381, 18.692], [1.642, 5.977, 18.69], [5.887, 7.568, 18.692], [4.045, 9.163, 19.668], [8.293, 10.757, 19.667], [4.046, 12.348, 19.673], [8.293, 1.2, 19.673], [4.047, 2.789, 19.669], [8.291, 4.38, 19.674], [4.046, 5.975, 19.664], [8.291, 7.565, 19.667], [6.48, 9.162, 20.652], [2.235, 10.758, 20.657], [6.482, 12.349, 20.659], [2.236, 1.198, 20.664], [6.483, 2.79, 20.665], [2.238, 4.379, 20.654], [6.478, 5.972, 20.661], [2.236, 7.567, 20.653], [0.421, 9.166, 21.647], [4.676, 10.752, 21.655], [0.425, 12.352, 21.659], [4.676, 1.199, 21.664], [0.426, 2.79, 21.665], [4.676, 4.384, 21.662], [0.422, 5.967, 21.65], [4.676, 7.566, 21.663], [2.836, 9.164, 22.62], [7.082, 10.767, 22.642], [2.83, 12.352, 22.634], [7.094, 1.198, 22.651], [2.83, 2.789, 22.64], [7.082, 4.371, 22.653], [2.835, 5.968, 22.628], [7.075, 7.567, 22.63]]}}, {"contact_face": "(001)", "contact_strains_percent": [-1.1, -1.1], "area_angstrom2": 90.2, "formula": "As24In45Mo36P27Si61", "electron_barrier_eV": -0.0, "hole_barrier_eV": 0.75, "interface_energy_J_per_m2": 1.77, "k_mesh": [4, 4, 1], "largest_force_eV_per_angstrom": 0.079, "relaxation_settled": true, "thickest_mixed_layer_angstrom": 0.0, "contact_atoms": 97, "contact_atoms_over_3.6_angstrom_from_the_semiconductors": 66, "structure_from_the_learned_potential": {"lattice_angstrom": [[-8.495, 4.248, 0.0], [-4.247, -8.496, 0.0], [-2.308, -0.63, 42.592]], "species": ["Si", "Si", "Si", "Si", "Si", "Si", "Si", "Si", "Si", "Si", "Si", "Si", "Si", "Si", "Si", "Si", "Si", "Si", "Mo", "Mo", "Mo", "Mo", "Mo", "Mo", "Mo", "Mo", "Mo", "P", "P", "P", "P", "P", "P", "P", "In", "In", "In", "In", "In", "As", "As", "As", "As", "As", "In", "In", "In", "In", "In", "P", "P", "P", "P", "P", "In", "In", "In", "In", "In", "As", "As", "As", "As", "As", "In", "In", "In", "In", "In", "P", "P", "P", "P", "P", "In", "In", "In", "In", "In", "As", "As", "As", "As", "As", "In", "In", "In", "In", "In", "P", "P", "P", "P", "P", "In", "In", "In", "In", "In", "As", "As", "As", "As", "As", "In", "In", "In", "In", "In", "P", "P", "P", "P", "P", "In", "In", "In", "In", "In", "As", "As", "As", "As", "Si", "Si", "Si", "Si", "Si", "Si", "Si", "Mo", "Mo", "Mo", "Mo", "Mo", "Mo", "Mo", "Mo", "Mo", "Si", "Si", "Si", "Si", "Si", "Si", "Si", "Si", "Si", "Si", "Si", "Si", "Si", "Si", "Si", "Si", "Si", "Si", "Mo", "Mo", "Mo", "Mo", "Mo", "Mo", "Mo", "Mo", "Mo", "Si", "Si", "Si", "Si", "Si", "Si", "Si", "Si", "Si", "Si", "Si", "Si", "Si", "Si", "Si", "Si", "Si", "Si", "Mo", "Mo", "Mo", "Mo", "Mo", "Mo", "Mo", "Mo", "Mo"], "cartesian_positions_angstrom": [[-8.474, 0.708, -17.615], [-4.232, -4.945, -17.615], [-11.292, -4.946, -17.596], [-5.662, -7.788, -17.596], [-9.884, -2.135, -17.591], [-2.821, -2.103, -17.591], [-5.63, -0.698, -17.577], [-7.075, -3.539, -17.576], [-8.476, -6.366, -17.573], [-9.169, 2.832, -16.345], [-12.03, -2.821, -16.346], [-10.6, 0.004, -16.339], [-6.367, -5.657, -16.307], [-6.337, 1.419, -16.306], [-7.756, -1.416, -16.3], [-4.948, -2.819, -16.301], [-9.17, -4.268, -16.146], [-3.534, 0.033, -16.146], [-7.157, 3.512, -15.06], [-5.55, -7.749, -15.061], [-9.924, -2.033, -15.043], [-2.782, -2.205, -15.042], [-6.978, -3.528, -14.984], [-8.48, 0.725, -14.985], [-5.725, -0.704, -14.981], [-4.228, -4.962, -14.985], [-8.477, -6.363, -14.909], [-10.601, 0.004, -13.84], [-6.414, 1.512, -13.826], [-6.294, -5.75, -13.827], [-11.96, -2.836, -13.808], [-0.746, -1.406, -13.806], [-7.833, -1.506, -13.768], [-4.877, -2.739, -13.77], [-8.538, -4.536, -12.543], [-4.196, 0.249, -12.545], [-8.354, 0.186, -11.872], [-4.368, -4.428, -11.872], [-12.734, -4.236, -11.691], [-2.316, 0.052, -10.552], [-10.415, -4.286, -10.542], [-6.601, -4.269, -10.537], [-6.128, 0.033, -10.526], [-10.61, 0.006, -10.441], [-6.344, 2.107, -8.938], [-10.595, -2.16, -8.934], [-6.4, -6.34, -8.942], [-6.372, -2.12, -8.984], [-2.147, -2.071, -8.937], [-8.495, -6.372, -7.501], [-8.495, -2.124, -7.501], [-4.247, -6.372, -7.501], [-4.247, -2.124, -7.501], [-8.495, 2.124, -7.501], [-8.495, -4.248, -6.048], [-8.495, 0.0, -6.048], [-4.247, -4.248, -6.048], [-4.247, 0.0, -6.048], [0.0, 0.0, -6.048], [-10.618, -4.248, -4.501], [-10.618, 0.0, -4.501], [-6.371, -4.248, -4.501], [-6.371, 0.0, -4.501], [-2.124, 0.0, -4.501], [-6.371, 2.124, -2.952], [-10.618, -2.124, -2.952], [-6.371, -6.372, -2.952], [-6.371, -2.124, -2.952], [-2.124, -2.124, -2.952], [-8.495, -6.372, -1.5], [-8.495, -2.124, -1.5], [-4.247, -6.372, -1.5], [-4.247, -2.124, -1.5], [-8.495, 2.124, -1.5], [-8.495, -4.248, -0.047], [-8.495, 0.0, -0.047], [-4.247, -4.248, -0.047], [-4.247, 0.0, -0.047], [0.0, 0.0, -0.047], [-10.618, -4.248, 1.5], [-10.618, 0.0, 1.5], [-6.371, -4.248, 1.5], [-6.371, 0.0, 1.5], [-2.124, 0.0, 1.5], [-6.371, 2.124, 3.048], [-10.618, -2.124, 3.048], [-6.371, -6.372, 3.048], [-6.371, -2.124, 3.048], [-2.124, -2.124, 3.048], [-8.495, -6.372, 4.501], [-8.495, -2.124, 4.501], [-4.247, -6.372, 4.501], [-4.247, -2.124, 4.501], [-8.495, 2.124, 4.501], [-8.495, -4.248, 5.954], [-8.495, 0.0, 5.954], [-4.247, -4.248, 5.954], [-4.247, 0.0, 5.954], [0.0, 0.0, 5.954], [-10.618, -4.248, 7.501], [-10.618, 0.0, 7.501], [-6.371, -4.248, 7.501], [-6.371, 0.0, 7.501], [-2.124, 0.0, 7.501], [-6.429, 2.094, 9.138], [-10.604, -2.102, 8.953], [-6.381, -6.351, 9.058], [-6.337, -2.126, 9.054], [-2.148, -2.152, 9.029], [-8.518, -2.183, 10.386], [-4.178, -6.106, 10.392], [-4.223, -2.068, 10.531], [-4.232, 2.03, 10.567], [-8.671, 1.732, 10.704], [-9.022, -4.274, 11.746], [-3.676, -4.144, 11.972], [-3.668, -0.054, 11.982], [-11.785, -3.487, 12.127], [-8.941, -0.418, 12.197], [-0.999, -0.945, 12.213], [-6.352, -4.037, 13.059], [-6.565, 1.475, 14.397], [-9.378, -4.185, 14.533], [-7.959, -1.251, 14.585], [-3.705, 0.078, 14.593], [-0.877, -1.345, 14.601], [-3.721, -6.981, 14.619], [-2.276, -4.178, 14.627], [-6.525, -5.699, 14.687], [-5.106, -2.675, 14.686], [-7.228, -3.468, 15.884], [-5.839, -0.613, 15.923], [-2.999, -2.05, 15.927], [-10.064, -2.045, 15.926], [-8.666, -6.293, 15.927], [-5.826, -7.722, 15.932], [-11.485, -4.885, 15.937], [-8.667, 0.815, 15.939], [-4.4, -4.875, 15.97], [-7.95, -1.339, 17.175], [-3.697, -7.008, 17.19], [-3.706, 0.076, 17.192], [-6.547, 1.502, 17.193], [-0.871, -1.338, 17.209], [-6.534, -5.582, 17.208], [-5.119, -2.745, 17.211], [-9.355, -4.165, 17.21], [-2.284, -4.163, 17.211], [-2.997, -2.039, 18.512], [-5.826, -7.709, 18.512], [-4.408, -4.88, 18.515], [-8.657, 0.79, 18.512], [-11.49, -4.875, 18.508], [-10.073, -2.041, 18.507], [-5.835, -0.619, 18.509], [-8.664, -6.295, 18.506], [-7.247, -3.452, 18.499], [-2.287, -4.167, 19.812], [-0.872, -1.335, 19.813], [-3.701, -7.001, 19.812], [-7.952, -1.334, 19.808], [-6.537, 1.498, 19.818], [-9.367, -4.166, 19.811], [-5.125, -2.748, 19.807], [-3.708, 0.082, 19.81], [-6.539, -5.581, 19.807], [-2.998, -2.04, 21.091], [-5.828, -7.706, 21.091], [-4.413, -4.874, 21.089], [-8.657, 0.791, 21.093], [-11.49, -4.875, 21.1], [-10.074, -2.044, 21.092], [-5.83, -0.624, 21.098], [-8.662, -6.289, 21.091], [-7.246, -3.456, 21.091], [-2.286, -4.166, 22.408], [-0.871, -1.333, 22.416], [-3.701, -7.0, 22.415], [-7.951, -1.332, 22.418], [-6.536, 1.499, 22.42], [-9.369, -4.165, 22.419], [-5.124, -2.745, 22.415], [-3.708, 0.085, 22.415], [-6.54, -5.58, 22.408], [-10.072, -2.045, 23.703], [-8.654, 0.788, 23.707], [-11.487, -4.878, 23.717], [-7.249, -3.454, 23.702], [-5.835, -0.622, 23.716], [-8.668, -6.288, 23.706], [-4.414, -4.873, 23.69], [-3.0, -2.043, 23.688], [-5.828, -7.704, 23.687]]}, "structure_relaxed_in_r2scan": {"lattice_angstrom": [[-8.495, 4.248, 0.0], [-4.247, -8.496, 0.0], [-2.311, -0.635, 42.646]], "species": ["Si", "Si", "Si", "Si", "Si", "Si", "Si", "Si", "Si", "Si", "Si", "Si", "Si", "Si", "Si", "Si", "Si", "Si", "Mo", "Mo", "Mo", "Mo", "Mo", "Mo", "Mo", "Mo", "Mo", "P", "P", "P", "P", "P", "P", "P", "In", "In", "In", "In", "In", "As", "As", "As", "As", "As", "In", "In", "In", "In", "In", "P", "P", "P", "P", "P", "In", "In", "In", "In", "In", "As", "As", "As", "As", "As", "In", "In", "In", "In", "In", "P", "P", "P", "P", "P", "In", "In", "In", "In", "In", "As", "As", "As", "As", "As", "In", "In", "In", "In", "In", "P", "P", "P", "P", "P", "In", "In", "In", "In", "In", "As", "As", "As", "As", "As", "In", "In", "In", "In", "In", "P", "P", "P", "P", "P", "In", "In", "In", "In", "In", "As", "As", "As", "As", "Si", "Si", "Si", "Si", "Si", "Si", "Si", "Mo", "Mo", "Mo", "Mo", "Mo", "Mo", "Mo", "Mo", "Mo", "Si", "Si", "Si", "Si", "Si", "Si", "Si", "Si", "Si", "Si", "Si", "Si", "Si", "Si", "Si", "Si", "Si", "Si", "Mo", "Mo", "Mo", "Mo", "Mo", "Mo", "Mo", "Mo", "Mo", "Si", "Si", "Si", "Si", "Si", "Si", "Si", "Si", "Si", "Si", "Si", "Si", "Si", "Si", "Si", "Si", "Si", "Si", "Mo", "Mo", "Mo", "Mo", "Mo", "Mo", "Mo", "Mo", "Mo"], "cartesian_positions_angstrom": [[-8.481, 0.702, -17.644], [-4.224, -4.944, -17.644], [-11.288, -4.942, -17.63], [-5.665, -7.796, -17.63], [-9.884, -2.138, -17.624], [-2.822, -2.105, -17.625], [-5.631, -0.705, -17.614], [-7.074, -3.537, -17.615], [-8.476, -6.369, -17.6], [-9.141, 2.832, -16.359], [-12.059, -2.827, -16.358], [-10.6, 0.002, -16.343], [-6.367, -5.664, -16.334], [-6.338, 1.422, -16.334], [-7.754, -1.426, -16.325], [-4.952, -2.815, -16.325], [-9.161, -4.281, -16.198], [-3.543, 0.04, -16.198], [-7.135, 3.529, -15.053], [-5.571, -7.772, -15.053], [-9.91, -2.075, -15.064], [-2.795, -2.17, -15.066], [-6.968, -3.528, -14.997], [-8.477, 0.73, -14.973], [-5.736, -0.712, -14.994], [-4.229, -4.975, -14.974], [-8.477, -6.366, -14.951], [-10.601, 0.003, -13.876], [-6.379, 1.507, -13.878], [-6.329, -5.749, -13.88], [-11.947, -2.817, -13.808], [-0.76, -1.427, -13.809], [-7.857, -1.56, -13.78], [-4.844, -2.679, -13.777], [-8.515, -4.536, -12.498], [-4.227, 0.25, -12.501], [-8.422, 0.258, -11.934], [-4.306, -4.505, -11.936], [-12.739, -4.244, -11.721], [-2.305, 0.028, -10.544], [-10.432, -4.274, -10.541], [-6.538, -4.273, -10.551], [-6.196, 0.028, -10.543], [-10.612, 0.001, -10.441], [-6.348, 2.102, -8.951], [-10.598, -2.151, -8.935], [-6.395, -6.346, -8.954], [-6.371, -2.124, -8.996], [-2.144, -2.094, -8.936], [-8.495, -6.372, -7.501], [-8.495, -2.124, -7.501], [-4.247, -6.372, -7.501], [-4.247, -2.124, -7.501], [-8.495, 2.124, -7.501], [-8.495, -4.248, -6.048], [-8.495, 0.0, -6.048], [-4.247, -4.248, -6.048], [-4.247, 0.0, -6.048], [0.0, 0.0, -6.048], [-10.618, -4.248, -4.501], [-10.618, 0.0, -4.501], [-6.371, -4.248, -4.501], [-6.371, 0.0, -4.501], [-2.124, 0.0, -4.501], [-6.371, 2.124, -2.952], [-10.618, -2.124, -2.952], [-6.371, -6.372, -2.952], [-6.371, -2.124, -2.952], [-2.124, -2.124, -2.952], [-8.495, -6.372, -1.5], [-8.495, -2.124, -1.5], [-4.247, -6.372, -1.5], [-4.247, -2.124, -1.5], [-8.495, 2.124, -1.5], [-8.495, -4.248, -0.047], [-8.495, 0.0, -0.047], [-4.247, -4.248, -0.047], [-4.247, 0.0, -0.047], [0.0, 0.0, -0.047], [-10.618, -4.248, 1.5], [-10.618, 0.0, 1.5], [-6.371, -4.248, 1.5], [-6.371, 0.0, 1.5], [-2.124, 0.0, 1.5], [-6.371, 2.124, 3.048], [-10.618, -2.124, 3.048], [-6.371, -6.372, 3.048], [-6.371, -2.124, 3.048], [-2.124, -2.124, 3.048], [-8.495, -6.372, 4.501], [-8.495, -2.124, 4.501], [-4.247, -6.372, 4.501], [-4.247, -2.124, 4.501], [-8.495, 2.124, 4.501], [-8.495, -4.248, 5.954], [-8.495, 0.0, 5.954], [-4.247, -4.248, 5.954], [-4.247, 0.0, 5.954], [0.0, 0.0, 5.954], [-10.618, -4.248, 7.501], [-10.618, 0.0, 7.501], [-6.371, -4.248, 7.501], [-6.371, 0.0, 7.501], [-2.124, 0.0, 7.501], [-6.422, 2.096, 9.142], [-10.614, -2.09, 8.984], [-6.354, -6.342, 9.081], [-6.322, -2.135, 9.056], [-2.171, -2.16, 9.052], [-8.5, -2.203, 10.388], [-4.172, -6.038, 10.456], [-4.237, -2.08, 10.568], [-4.227, 2.06, 10.547], [-8.652, 1.758, 10.698], [-9.088, -4.278, 11.761], [-3.726, -4.097, 12.136], [-3.75, -0.021, 11.98], [-11.832, -3.498, 12.128], [-8.515, -0.387, 12.192], [-1.065, -0.949, 12.216], [-6.488, -3.948, 13.129], [-6.582, 1.385, 14.312], [-9.371, -4.192, 14.496], [-7.933, -1.261, 14.602], [-3.704, 0.102, 14.55], [-0.883, -1.339, 14.577], [-3.742, -7.024, 14.615], [-2.254, -4.16, 14.53], [-6.539, -5.716, 14.673], [-5.108, -2.675, 14.725], [-7.221, -3.482, 15.856], [-5.839, -0.598, 15.884], [-3.006, -2.04, 15.916], [-10.059, -2.06, 15.855], [-8.694, -6.297, 15.86], [-5.847, -7.738, 15.904], [-11.476, -4.914, 15.906], [-8.676, 0.822, 15.901], [-4.408, -4.878, 15.926], [-7.956, -1.342, 17.154], [-3.704, -7.029, 17.151], [-3.711, 0.079, 17.166], [-6.559, 1.491, 17.16], [-0.876, -1.341, 17.187], [-6.543, -5.586, 17.172], [-5.113, -2.752, 17.201], [-9.367, -4.171, 17.178], [-2.289, -4.174, 17.152], [-2.998, -2.051, 18.495], [-5.833, -7.712, 18.491], [-4.41, -4.889, 18.486], [-8.669, 0.78, 18.488], [-11.494, -4.883, 18.487], [-10.081, -2.042, 18.48], [-5.835, -0.624, 18.493], [-8.666, -6.3, 18.488], [-7.248, -3.463, 18.491], [-2.293, -4.174, 19.799], [-0.874, -1.341, 19.797], [-3.705, -7.007, 19.792], [-7.954, -1.341, 19.784], [-6.536, 1.492, 19.799], [-9.372, -4.174, 19.79], [-5.128, -2.754, 19.796], [-3.713, 0.077, 19.797], [-6.543, -5.588, 19.79], [-3.0, -2.049, 21.084], [-5.833, -7.712, 21.082], [-4.417, -4.881, 21.082], [-8.662, 0.784, 21.083], [-11.493, -4.881, 21.089], [-10.08, -2.05, 21.081], [-5.833, -0.631, 21.091], [-8.665, -6.296, 21.084], [-7.25, -3.465, 21.082], [-2.289, -4.174, 22.423], [-0.875, -1.342, 22.428], [-3.706, -7.005, 22.428], [-7.958, -1.34, 22.429], [-6.54, 1.492, 22.437], [-9.37, -4.172, 22.429], [-5.126, -2.756, 22.43], [-3.71, 0.078, 22.428], [-6.544, -5.588, 22.425], [-10.074, -2.05, 23.718], [-8.659, 0.783, 23.725], [-11.491, -4.88, 23.738], [-7.252, -3.462, 23.717], [-5.837, -0.633, 23.737], [-8.668, -6.296, 23.725], [-4.417, -4.881, 23.717], [-3.001, -2.048, 23.71], [-5.83, -7.712, 23.71]]}}], "notes_on_the_results": {"notes": ["in cells 1 and 2 the two interfaces together are rich in the semiconductor's anions, as the search could choose among a face's endings and add atoms; a real contact with fewer to draw on could have another barrier", "at electron barriers under 0.10 eV the Fermi level is inside r²SCAN's own conduction band, whose electrons may hold the barrier up", "the search could add or remove atoms at the chemical potentials given, as if from a reservoir, and the interface energy includes what that gained; had the two crystals been their only source, with pure elements left over or the alloy's proportions shifted, the same cells would give 2.16 J/m², or less if those elements reacted in turn", "along (001) this ordered alloy is a stack of pure planes, and the search tried only three of each face's four endings, so which parent compound's layer meets the contact, and a surplus of up to a plane, may come from that limit or from only a slight preference"]}, "run_times": ["structure search with the learned potential PET-MAD, 8 runs (76 to 221 atoms): 399 to 1,344 s each on 16 vCPUs (AMD EPYC).", "r²SCAN relaxation in our DFT code (221 atoms): 313 s on 60 vCPUs (AMD EPYC).", "r²SCAN single point in our DFT code (221 atoms): 549 s on 60 vCPUs (AMD EPYC).", "r²SCAN relaxation in our DFT code (193 atoms): 275 s on 16 vCPUs (AMD EPYC).", "r²SCAN single point in our DFT code (193 atoms): 231 s on 60 vCPUs (AMD EPYC)."]}